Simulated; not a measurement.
{"formula": "CaZnBi2", "space_group": "I4/mmm", "property": "electric field gradients and quadrupole couplings", "method": {"name": "r²SCAN+rVV10", "program": "dft", "known_error": "In our tests on 74 crystals, 83 quadrupole couplings of various elements lay typically 10% from the measured ones, and within 25% four times in five, though small ones can be far off."}, "notes": ["The gradients are for atoms at rest. Vzz is the tensor's principal value of largest size. A coupling is the size of eQVzz/h, for the isotope's tabulated quadrupole moment Q (Stone, IAEA, INDC(NDS)-0833, 2021, and for Bi arXiv:2503.19488). A site's number counts its element's sites in the structure's order. The gradients are calculated with harder PAW data than usual, which can change the gradients at elements other than Bi by about a tenth.", "Spin–orbit coupling is left out, which can move the gradients at and beside Bi. In our tests it moved some heavy elements' by next to nothing, and Bi's in Bi₂Se₃ by over half."], "caution": "Some of these results are doubtful; see the notes after them.", "values": {"sites": {"Ca": {"Vzz_1e21_V_per_m2": 0.4, "asymmetry": 0.0, "isotope": "43Ca", "quadrupole_coupling_size_MHz": 0.399, "highest_NQR_line_MHz": 0.085}, "Zn": {"Vzz_1e21_V_per_m2": -1.48, "asymmetry": 0.0, "isotope": "67Zn", "quadrupole_coupling_size_MHz": 4.35, "highest_NQR_line_MHz": 1.31}, "Bi1": {"Vzz_1e21_V_per_m2": -89.1, "asymmetry": 0.3, "Vzz_axis": "along c", "isotope": "209Bi", "quadrupole_coupling_size_MHz": 909, "highest_NQR_line_MHz": 150}, "Bi2": {"Vzz_1e21_V_per_m2": 15.4, "asymmetry": 0.0, "Vzz_axis": "along c", "isotope": "209Bi", "quadrupole_coupling_size_MHz": 157, "highest_NQR_line_MHz": 26.2}}}, "structure": {"cell": {"a": 4.47, "c": 21.702}, "sites": [["Ca", "4e", 0, 0, 0.1191], ["Zn", "4d", 0, 0.5, 0.25], ["Bi", "4c", 0, 0.5, 0], ["Bi", "4e", 0, 0, 0.3322]], "relaxed_in": "r²SCAN+rVV10", "starting_structure": "a calculated one, made by putting other elements into a structure from the Materials Project or the Crystallography Open Database and relaxing it with the learned potential PET-OMat"}, "ground_state": {"method": "r²SCAN+rVV10", "program": "dft", "energy_above_hull_meV_per_atom": 44, "magnetic_order": "none"}, "notes_on_the_results": {"notes": ["By Löwdin's projections, Bi1's p orbital along the axis of Vzz holds 1.48 electrons, and the two across it 0.99 each on average; Bi2's p orbital along the axis of Vzz holds 1.39 electrons, and the two across it 1.42 each on average. These counts move charge from anions to cations, so they compare only between sites with like neighbours, and to about 0.03 electron. In our tests such counts followed large changes of a gradient, but not always those of about 10%.", "At Ca and Zn, a coarser mesh of k-points may change the gradient by up to a quarter, or by 0.04 × 10²¹ V/m² where it is small."]}, "run_times": {"this_property": ["r²SCAN+rVV10 single point with electric field gradients, 2 runs (8 atoms, 800 eV cutoff): 25 s (800 k-points) and 37 s (1,944 k-points) on 16 vCPUs (AMD EPYC).", "r²SCAN+rVV10 single point (8 atoms, 512 k-points): 34 s on 4 vCPUs (AMD EPYC).", "Together these used 19 vCPU-minutes."]}}